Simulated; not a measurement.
{"property": "XPS core-level shifts at a defect", "host": "bulk 2H-WSe₂", "formula": "WSe2", "space_group": "P6_3/mmc", "defect": "P on a site of Se next to a vacancy of Se", "symbol": "P_Se–v_Se(-1)", "charge": -1, "series": ["Core-level shifts of P in bulk 2H-WSe₂", "Core-level shifts of the host's atoms around a guest on a site of Se next to a vacancy of Se in bulk 2H-WSe₂"], "method": "Every value is calculated by DFT, and not measured, in the plane-wave PAW program VASP 6.6.1. The cell has 120 sites, on the measured lattice (Schutte et al., Journal of Solid State Chemistry, 1987, doi:10.1016/0022-4596(87)90057-0), with one mean-value k-point, a cutoff of 320 eV and the PAW files P_GW, Se_GW and W_sv. The start is the lowest state of this charge in an earlier search of many sites, shapes and spins, in r²SCAN and HSE06. Its relaxation is in the meta-GGA r²SCAN, as a closed shell. That state's bonds, charges and core levels are used to choose at most three atoms, within 5.5 Å of the defect. On that structure, r²SCAN, the screened hybrid HSE06 and the GGA PBEsol give each one's binding energy as the difference of two total energies (ΔSCF), without and with a whole core hole. Its electron leaves the cell, the valence electrons relax, and the atoms and the other core electrons are held. The hole has no spin, and there is no spin–orbit coupling. Such an energy holds a constant of the PAW file, so only its shift is given, from a reference in the same supercell. Our own code aligns each cell with the perfect one by its far atoms' core levels, and takes out the potential of a charged defect's images, as Kumagai and Oba's point charges (Phys. Rev. B 89, 195205) in the crystal's calculated static permittivity. Bader charges are from critic2, with the smooth valence density summed in the whole density's basins, so they can differ from all-electron ones. The warm-ups start from neutral atoms' density, which in a charged cell draws a harmless warning from VASP's mixer (BRMIX).", "definitions": "A positive shift is to a higher binding energy. It's that between two peaks of one sample, with one Fermi level, in the limit of few defects. A defect that moves the Fermi level also moves all the peaks together, which isn't counted. A charged defect's own potential is counted, with no screening by free carriers or by a nearby defect of the other sign. The initial-state part is from the Kohn–Sham core level in the ground state, and the screening part is the rest, which is negative where the electrons screen the hole better than at the reference. The final state is the one that an SCF with a closed shell reached, and there are no satellites, widths or intensities. Few atoms lie beside a dilute defect, so a shift doesn't show that its peak could be seen. A small v is a vacancy.", "lab_check": "This method missed its lab check, whose mark was a mean miss of 25%. On 36 shifts of a host's atom with one or two known bonds changed, r²SCAN's mean miss was 0.63 eV, or 56% of the measured shifts' mean size (59% in HSE06 and 52% in PBEsol). Of the 34 that were measured at 0.3 eV or more, it gave 33 the right sign and 1 almost no shift, but it gave the smaller shift of Si–H in silicon the wrong sign. All are lines of O, C, Si, Ge or As, so no metal's line was checked, and none was measured at a lone defect in a bulk crystal. They are of the same bond at a surface, at an interface or in a film, where its strain, screening and charge differ. Our shift was too large in 13 of the 14 where our defect was charged (mostly O–H), and too small in 15 of the 22 where it was neutral. On 6 shifts between two forms of a guest, mostly in heavily doped or implanted samples, r²SCAN's mean miss was 2.55 eV (89%), with every sign right. Most of that miss is from two shifts in SiO₂ between forms of opposite charge, which it made about 2.5 times too large.", "known_error": "In our tests in r²SCAN, a cell about twice as large moved 35 shifts at 16 charged defects by a mean 0.02 eV (1.5% of their mean size) and at most 0.08, and 12 shifts at 6 neutral ones by a mean 0.04 eV (6%) and at most 0.15, at a deep defect in silicon. A cutoff of 600 eV with harder PAW files for the light elements moved 20 shifts by a mean 0.01 eV (0.7%). Like atoms' core levels in the perfect cells differ by up to 0.04 eV, and mostly by under 0.01, so a shift of under 0.1 eV means little. Searching 61 defects again, with three times the random moves, found a lower state at 7 of their 183 stable charges (4%).", "notes": ["In our tests on a few gas molecules, the frozen core of this PAW file for P made P 2p shifts about 8% larger than all-electron ΔSCF's in PySCF."], "lines": [{"line": "P 2p", "atom": "P1", "which": "the defect's own P", "neighbours_in_r²SCAN": "3 W at 2.42 to 2.46 Å", "Bader_charge_in_r²SCAN_e": -0.59, "against": "the line of P_Se(-1) in the same crystal", "shift_eV": {"r²SCAN": 0.04, "HSE06": 0.04, "PBEsol": 0.04}, "agreement_between_methods": "The three methods agree that it's within 0.1 eV of zero. They span 0.00 eV.", "parts_in_r²SCAN_eV": {"initial_state": 0.08, "screening": -0.04}, "alignment_and_images_included_in_r²SCAN_eV": -0.08, "reference_sites_in_r²SCAN": [{"neighbours": "3 W at 2.44 Å", "Bader_charge_e": -0.58}]}, {"line": "W 4f", "atom": "W3", "which": "the W whose bonds the defect changes most, or one of several such, which is on or near a site of its own, 2.4 Å from the nearest part of the defect", "neighbours_in_r²SCAN": "1 P at 2.42 Å and 4 Se at 2.51 to 2.53 Å", "Bader_charge_in_r²SCAN_e": 0.89, "against": "the line of W in the perfect crystal", "shift_eV": {"r²SCAN": -0.57, "HSE06": -0.56, "PBEsol": -0.56}, "agreement_between_methods": "The three methods agree on the sign. They span 0.01 eV, or 2% of their mean size.", "parts_in_r²SCAN_eV": {"initial_state": -0.56, "screening": -0.01}, "alignment_and_images_included_in_r²SCAN_eV": -0.33, "reference_sites_in_r²SCAN": [{"neighbours": "6 Se at 2.52 Å", "Bader_charge_e": 1.08}]}, {"line": "Se 3d", "atom": "Se16", "which": "of the Se at and around the defect, the one with the largest initial-state shift, which is on or near a site of its own, 3.5 Å from the nearest part of the defect", "neighbours_in_r²SCAN": "3 W at 2.49 to 2.51 Å", "Bader_charge_in_r²SCAN_e": -0.55, "against": "the line of Se in the perfect crystal", "shift_eV": {"r²SCAN": -0.49, "HSE06": -0.5, "PBEsol": -0.47}, "agreement_between_methods": "The three methods agree on the sign. They span 0.03 eV, or 6% of their mean size.", "parts_in_r²SCAN_eV": {"initial_state": -0.5, "screening": 0.01}, "alignment_and_images_included_in_r²SCAN_eV": -0.33, "reference_sites_in_r²SCAN": [{"neighbours": "3 W at 2.52 Å", "Bader_charge_e": -0.54}]}], "structure_in_r²SCAN": {"shape": "One P lies on a 3-fold site of Se, with 3 W at 2.42 to 2.46 Å. A 3-fold site of Se is empty, 3.19 Å from the P.", "largest_force_eV_per_Å": 0.03, "triplet_above_the_closed_shell_at_this_structure_and_k_point_eV": 1.06, "nearest_and_most_shifted_atoms": {"columns": "atom, x, y and z (Å from the defect's middle), Bader charge (e), and initial-state shift (eV; P 2p, Se 3d and W 4f) from its own site in the perfect crystal, or for one of the defect's own atoms from its reference", "rows": ["P1 1.592 -0.001 -0.061 -0.59 +0.08", "W2 1.659 1.844 -1.622 +1.04 -0.57", "W3 -0.004 -0.870 -1.666 +0.89 -0.56", "W4 -3.114 -0.870 -1.656 +0.90 -0.33", "W5 3.282 -0.929 -1.590 +1.05 -0.58", "W6 -1.593 1.769 -1.659 +0.91 -0.35", "Se7 0.024 -2.731 0.043 -0.56 -0.38", "Se8 0.010 2.727 0.051 -0.57 -0.41", "Se9 -3.171 -2.742 0.048 -0.57 -0.29", "Se10 -4.764 0.004 0.053 -0.57 -0.28", "Se11 -3.177 2.758 0.051 -0.57 -0.29", "Se12 1.678 -0.018 -3.324 -0.53 -0.33", "Se13 3.294 2.806 0.064 -0.55 -0.36", "Se14 3.315 -2.814 0.087 -0.55 -0.36", "Se15 4.937 0.005 0.079 -0.56 -0.36", "Se16 -1.577 0.004 -3.414 -0.55 -0.50", "Se17 3.335 2.840 -3.255 -0.57 -0.38"]}, "references": {"P_Se(-1)": "One P lies on a 3-fold site of Se, with 3 W at 2.44 Å."}, "primitive_cell_Å": ["3.2820 0.0000 0.0000", "-1.6410 2.8423 0.0000", "0.0000 0.0000 12.9600"], "supercell_matrix": [[0, -4, 0], [1, 0, 1], [-5, -3, 0]], "nearest_image_Å": 13.1}, "run_times": ["r²SCAN relaxation in VASP, with core levels and a triplet's single point, 2 runs (119 to 120 atoms): 530 to 562 s each on 16 vCPUs (AMD EPYC).", "r²SCAN relaxation of the perfect cell in VASP, with core levels (120 atoms): 341 s on 16 vCPUs (AMD EPYC).", "r²SCAN single point in VASP, and its Bader charges in critic2, 3 runs (119 to 120 atoms): 173 to 233 s each on 16 vCPUs (AMD EPYC, Intel Xeon).", "r²SCAN single points without a core hole and with each, in VASP, from a semilocal warm-up, 4 runs (119 to 120 atoms): 286 to 885 s each on 16 vCPUs (AMD EPYC, Intel Xeon).", "HSE06 single point without a core hole, in VASP, from a semilocal warm-up, 3 runs (119 to 120 atoms): 956 to 1,356 s each on 16 vCPUs (AMD EPYC, Intel Xeon).", "HSE06 single point with a core hole, in VASP, from a semilocal warm-up, 6 runs (119 to 120 atoms): 778 to 1,214 s each on 16 vCPUs (AMD EPYC, Intel Xeon).", "PBEsol single points without a core hole and with each, in VASP, from a semilocal warm-up, 4 runs (119 to 120 atoms): 114 to 480 s each on 16 vCPUs (AMD EPYC, Intel Xeon).", "PBEsol single point without a core hole, in VASP, from a semilocal warm-up (120 atoms): 109 s on 16 vCPUs (AMD EPYC)."]}